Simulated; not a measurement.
{"formula": "CsPb2Br5", "space_group": "I4/mcm", "property": "a first look at the mean thermal expansion and, from orthorhombic up, each axis's", "method": {"name": "quasi-harmonic phonons in a learned potential, starting from the crystal as relaxed in r²SCAN+rVV10", "program": "the learned potential PET-OMat", "settings": {"potential": "PET-OMat"}, "in_general": "The potential, not DFT, relaxes the crystal, whose phonons are calculated with it pulled and pushed. Grüneisen's relation gives the expansion, at the volume of 0 K. A potential's phonons can change erratically with strain. Which axis expands most is often wrong. The potential gives the forces and stresses. Our own scripts relax the crystal and take its compliance and force constants by finite differences, phonopy interpolates those, and the scripts sum over the modes."}, "caution": "Some of these results are doubtful; see the notes after them.", "structure": {"cell": {"a": 8.452, "c": 14.983}, "sites": [["Cs", "4a", 0, 0, 0.25], ["Pb", "8h", 0.1653, 0.6653, 0], ["Br", "4c", 0, 0, 0], ["Br", "16l", 0.1527, 0.6527, 0.3691]], "relaxed_in": "r²SCAN+rVV10", "starting_structure": "a calculated one from the Materials Project"}, "values": {"mean_linear_thermal_expansion_at_300_K_by_a_learned_potential_in_10⁻⁶/K": null, "mean_linear_thermal_expansion_from_300_to_1000_K_by_a_learned_potential_in_10⁻⁶/K": null, "mean_Grüneisen_parameter_at_300_K_by_a_learned_potential": null, "thermal_pressure_coefficient_at_300_K_by_a_learned_potential_in_MPa/K": null, "Reuss_bulk_modulus_at_300_K_by_a_learned_potential_in_GPa": null, "heat_capacity_at_constant_pressure_at_300_K_by_a_learned_potential_in_J/(K·mol_of_atoms)": null, "thermal_expansion_along_a_at_300_K_by_a_learned_potential_in_10⁻⁶/K": null, "thermal_expansion_along_b_at_300_K_by_a_learned_potential_in_10⁻⁶/K": null, "thermal_expansion_along_c_at_300_K_by_a_learned_potential_in_10⁻⁶/K": null}, "notes_on_the_results": {"notes": ["Thermal expansion, quasi-harmonic to first order, in the learned potential PET-OMat, which learned PBE: not settled, since on a structure that the potential relaxed and DFT didn't, the crystal's phonons, averaged over its pulls and pushes, have an imaginary mode of 10i cm⁻¹ at q = (0.21, 0.21, 0), which has 56% of its kinetic energy on Pb. It may be unstable, or turn so under a slight strain, but a potential can also invent such a mode. Here q is in the reciprocal axes of the conventional cell.", "Structure as PET-OMat, and not DFT, relaxed it: {\"group\": \"I4/mcm\", \"cell\": {\"a\": 8.597, \"c\": 16.169}, \"sites\": [[\"Cs\", \"4a\", 0, 0, 0.25], [\"Pb\", \"8h\", 0.1693, 0.6693, 0], [\"Br\", \"4c\", 0, 0, 0], [\"Br\", \"16l\", 0.1537, 0.6537, 0.3769]]} Neighbours: Cs has 10 Br (8 at 3.85 and 2 at 4.04 Å). Pb has 8 Br (2 at 2.93, 2 at 3.19 and 4 at 3.42 Å). Br1 has 4 Pb at 3.19 Å and 2 Cs at 4.04 Å. Br2 has 3 Pb (1 at 2.93 and 2 at 3.42 Å) and 2 Cs at 3.85 Å."]}, "run_times": {"this_calculation": ["The learned potential PET-OMat, relaxation (16 atoms): 10 s on 4 vCPUs (Intel Xeon).", "The learned potential PET-OMat, relaxation, and quasi-harmonic phonons in supercells (16-atom unit cell): 79 s on 4 vCPUs (Intel Xeon).", "Together these used 5.9 vCPU-minutes."]}}